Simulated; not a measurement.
{"formula": "Y2Cu7In3", "space_group": "P2/m", "property": "electric field gradients and quadrupole couplings", "method": {"name": "r²SCAN", "program": "dft", "known_error": "In our tests on 74 crystals, 83 quadrupole couplings of various elements lay typically 10% from the measured ones, and within 25% four times in five, though small ones can be far off."}, "notes": ["The gradients are for atoms at rest. Vzz is the tensor's principal value of largest size. A coupling is the size of eQVzz/h, for the isotope's tabulated quadrupole moment Q (Stone, IAEA, INDC(NDS)-0833, 2021). A site's number counts its element's sites in the structure's order.", "Spin–orbit coupling is left out, which can move the gradients at and beside In. In our tests it moved some heavy elements' by next to nothing, and Bi's in Bi₂Se₃ by over half.", "At Y, In1 and In2, a coarser mesh of k-points may change the gradient by up to a quarter, or by 0.04 × 10²¹ V/m² where it is small."], "caution": "Some of these results are doubtful; see the notes after them.", "structure": {"cell": {"a": 5.175, "b": 4.228, "c": 9.449, "beta": 92.47}, "sites": [["Y", "2m", 0.2634, 0, 0.2437], ["Cu", "1b", 0, 0.5, 0], ["Cu", "1e", 0.5, 0.5, 0], ["Cu", "1f", 0, 0.5, 0.5], ["Cu", "2m", 0.2146, 0, 0.5752], ["Cu", "2m", 0.249, 0, 0.9387], ["In", "1h", 0.5, 0.5, 0.5], ["In", "2n", 0.2231, 0.5, 0.76]], "relaxed_in": "r²SCAN", "starting_structure": "a guess, made by putting other elements into a structure that a learned potential had relaxed, and scaling its cell"}, "values": {"sites": {"Y": {"Vzz_1e21_V_per_m2": 3.81, "asymmetry": 0.38}, "Cu1": {"Vzz_1e21_V_per_m2": -2.7, "asymmetry": 0.97, "isotope": "63Cu", "quadrupole_coupling_size_MHz": 14.4, "highest_NQR_line_MHz": 8.25}, "Cu2": {"Vzz_1e21_V_per_m2": 2.98, "asymmetry": 0.96, "Vzz_axis": "at 88° to its shortest bond (to Cu)", "isotope": "63Cu", "quadrupole_coupling_size_MHz": 15.9, "highest_NQR_line_MHz": 9.07}, "Cu3": {"Vzz_1e21_V_per_m2": -4.15, "asymmetry": 0.16, "Vzz_axis": "along b", "isotope": "63Cu", "quadrupole_coupling_size_MHz": 22.1, "highest_NQR_line_MHz": 11.1}, "Cu4": {"Vzz_1e21_V_per_m2": 2.42, "asymmetry": 0.36, "Vzz_axis": "at 89° to its shortest bond (to Cu)", "isotope": "63Cu", "quadrupole_coupling_size_MHz": 12.9, "highest_NQR_line_MHz": 6.57}, "Cu5": {"Vzz_1e21_V_per_m2": 3.78, "asymmetry": 0.4, "Vzz_axis": "along c", "isotope": "63Cu", "quadrupole_coupling_size_MHz": 20.1, "highest_NQR_line_MHz": 10.3}, "In1": {"Vzz_1e21_V_per_m2": 7.87, "asymmetry": 0.12, "isotope": "115In", "quadrupole_coupling_size_MHz": 147, "highest_NQR_line_MHz": 24.5}, "In2": {"Vzz_1e21_V_per_m2": 2.66, "asymmetry": 0.03, "isotope": "115In", "quadrupole_coupling_size_MHz": 49.7, "highest_NQR_line_MHz": 8.28}}}, "ground_state": {"method": "r²SCAN", "program": "dft", "energy_above_hull_meV_per_atom": 68, "magnetic_order": "none"}, "notes_on_the_results": {"notes": ["At Cu4, a coarser mesh of k-points changes the gradient by 5%.", "By Löwdin's projections, Cu2's d orbitals hold 9.77 electrons, and dxy + dx²−y² − (dxz + dyz)/2 − dz² is −0.01, with z along the axis of Vzz; Cu3's d orbitals hold 9.74 electrons, and dxy + dx²−y² − (dxz + dyz)/2 − dz² is −0.02, with z along the axis of Vzz; Cu5's d orbitals hold 9.75 electrons, and dxy + dx²−y² − (dxz + dyz)/2 − dz² is +0.01, with z along the axis of Vzz. These counts move charge from anions to cations, so they compare only between sites with like neighbours, and to about 0.03 electron. A positive imbalance makes Vzz more positive, but uneven p orbitals, which aren't counted, often outweigh it.", "Where the asymmetry is near 1, Vzz's sign and axis say little."]}, "run_times": {"this_property": ["r²SCAN single point with electric field gradients, 2 runs (12 atoms): 23 s (448 k-points) and 29 s (900 k-points) on 16 vCPUs (AMD EPYC).", "r²SCAN single point (12 atoms, 448 k-points): 22 s on 16 vCPUs (AMD EPYC).", "Together these used 20 vCPU-minutes."]}}